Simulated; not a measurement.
{"formula": "LiTlSrCl4", "space_group": "P2_1/m", "property": "relaxed structure and formation energy", "method": {"name": "r²SCAN+rVV10", "program": "our DFT code"}, "notes": ["A learned potential took the relaxation's first steps, and DFT finished it. No distortion of lower symmetry was looked for, except any that an order of spins or orbitals brings, so the crystal may be unstable against one.", "The values with spin–orbit coupling rest on a further run, with no atom moved. All the others leave it out. In our tests on six compounds, our DFT code and VASP differed by 0.01 eV per atom on average in the coupling's effect on the formation energy.", "The hull is built from a list of measured and predicted phases of these elements, in the same method. Most of those were relaxed by a learned potential and then loosely by DFT, which in a few left the potential's cell as it was.", "Without spin–orbit coupling, which lowers free atoms of Tl, Pb, Bi and Po, the cohesive energy is too high.", "A label such as Cl1 counts that element's sites, in the structure's order.", "Our list of phases has no other structure of this formula, so none was compared.", "Without spin–orbit coupling, the gap in r²SCAN+rVV10 of a halide of Tl or Pb is typically about 10% too narrow.", "With spin–orbit coupling a gap in r²SCAN+rVV10 is usually too narrow, so it needn't be nearer the real one than the gap without."], "values": {"formation_energy_eV_per_atom": -2.162, "energy_above_hull_meV_per_atom": 54, "cohesive_energy_eV_per_atom": 3.76, "band_gap_eV": 4.82, "gap_is_direct": false, "least_direct_gap_eV": 5.03, "density_g_per_cm3": 3.96, "volume_Å3_per_atom": 26.39, "magnetic_order": "none", "formation_energy_with_spin_orbit_eV_per_atom": -2.135, "band_gap_with_spin_orbit_eV": 4.47, "least_direct_gap_with_spin_orbit_eV": 4.69, "dimensions_of_bonding": 3, "is_polar": false, "nearest_neighbours_Å": {"Li–Cl": 2.28, "Sr–Cl": 2.9, "Tl–Cl": 3.12}, "neighbours": {"Li": "4 Cl (3 at 2.28 and 1 at 2.33 Å) [LiCl₄ tetrahedron, angles 97 to 118°]", "Tl": "8 Cl at 3.12 to 3.52 Å", "Sr": "8 Cl (6 at 2.90 to 2.94 and 2 at 3.60 Å) and 2 Li at 3.52 and 3.61 Å [1 more Cl at 4.19 Å]", "Cl1": "1 Li at 2.28 Å, 1 Sr at 2.91 Å and 3 Tl (1 at 3.12 and 2 at 3.52 Å)", "Cl2": "1 Li at 2.33 Å, 3 Sr (1 at 2.90 and 2 at 3.60 Å) and 1 Tl at 3.12 Å", "Cl3": "1 Li at 2.28 Å, 2 Sr at 2.93 and 2.94 Å and 2 Tl at 3.32 and 3.45 Å"}, "shortest_distances_of_other_pairs_Å": {"Li–Tl": 3.71}, "lowest_mixture_of_other_formulas": [{"formula": "TlSr2Cl5", "space_group": "P2_1/c", "share_of_atoms": 0.571, "formation_energy_eV_per_atom": -2.512, "structure_is_from": "the Materials Project"}, {"formula": "LiCl", "space_group": "Fm-3m", "share_of_atoms": 0.286, "formation_energy_eV_per_atom": -2.126, "structure_is_from": "the Materials Project"}, {"formula": "TlCl", "space_group": "Pm-3m", "share_of_atoms": 0.143, "formation_energy_eV_per_atom": -1.214, "structure_is_from": "the Materials Project"}], "energy_above_that_mixture_meV_per_atom": 54}, "structure": {"cell": {"a": 6.744, "b": 6.728, "c": 8.623, "beta": 109.21}, "sites": [["Li", "2e", 0.2173, 0.25, 0.3014], ["Tl", "2e", 0.7332, 0.25, 0.9368], ["Sr", "2e", 0.7705, 0.25, 0.4449], ["Cl", "2e", 0.4218, 0.25, 0.1367], ["Cl", "2e", 0.4259, 0.25, 0.5764], ["Cl", "4f", 0.0153, 0.4949, 0.7257]], "relaxed_in": "r²SCAN+rVV10", "before_relaxation": {"source": "a calculated one from the Alexandria database", "space_group": "P2_1/m", "cell": {"a": 6.959, "b": 7.033, "c": 8.747, "beta": 108.14}, "sites": [["Li", "2e", 0.2306, 0.25, 0.311], ["Tl", "2e", 0.7239, 0.25, 0.9329], ["Sr", "2e", 0.7804, 0.25, 0.4472], ["Cl", "2e", 0.4412, 0.25, 0.1494], ["Cl", "2e", 0.4443, 0.25, 0.5798], ["Cl", "4f", 0.0001, 0.5004, 0.7171]]}}, "notes_on_the_results": {"notes": ["Through its 4 Cl, Li shares edges with 3 Tl and 4 Sr, and corners with 2 Tl. Through its 8 Cl, Tl shares faces with 2 Sr, edges with 3 Li, 4 Tl and 2 Sr, and corners with 2 Li, 2 Tl and 4 Sr. Through its 8 Cl, Sr shares faces with 2 Tl, edges with 4 Li, 2 Tl and 4 Sr, and corners with 4 Tl and 2 Sr.", "The formation energy is relative to bcc Li, hcp Tl, fcc Sr (ferromagnetic in r²SCAN+rVV10, unlike the real metal; the moments lower that metal by about 8 meV per Sr atom) and Cl₂ molecules.", "No moments survive from a start with parallel spins.", "The band gap is indirect, from a point near k = (0, 0.38, 0.5) to a point near k = (0.47, 0.37, 0.01). The least direct gap lies at a point near k = (0.48, 0.43, −0.01). Here k is in the reciprocal axes of the conventional cell."], "on_the_method": {"known_error": "On compounds with a large volume per atom in our tests, it missed measured formation enthalpies by 0.06 eV per atom and volumes by 1.7% on average. Its competing phases and elements may have used any of our builds. Put on one zero, their energies agreed within 0.13 meV per atom in nine of ten, but about one magnetic run in fifty ended in another state."}}, "run_times": {"relaxation_and_ground_state": ["The learned potential PET-MAD, first guess at the structure, which DFT may not use (14 atoms): 9 s on 4 vCPUs (Intel Xeon).", "Our DFT code, r²SCAN+rVV10 single point, 2 runs (14 atoms): 14 s (3×3×3 k-mesh) and 19 s (24 k-points, spin-polarised) on 4 vCPUs (Intel Xeon).", "Our DFT code, r²SCAN+rVV10 relaxation, 2 runs (14 atoms): 8 s (96 k-points, 2 steps) and 11 s (24 k-points, 7 steps) on 16 vCPUs (Intel Xeon).", "Our DFT code, r²SCAN+rVV10 single point with band energies, 3 runs (14 atoms, 24 k-points): from 6 s (bands at 44 k-points) to 9 s (bands at 85 k-points) on 16 vCPUs (Intel Xeon), summing to 23 s.", "Our DFT code, r²SCAN+rVV10+SOC single point with band energies, 2 runs (14 atoms, 3×3×3 k-mesh): 13 s (bands at 16 k-points) and 14 s (with a search for the band edges over many further k-points) on 16 vCPUs (Intel Xeon).", "Together these used 21 vCPU-minutes."]}}